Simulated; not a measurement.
{"material": "amorphous Zn₅₇In₂₉Ga₁₄ oxide", "nominal_atomic_percent": {"Ga": 6.32, "In": 13.09, "O": 54.85, "Zn": 25.73}, "how_its_cells_were_made": "The learned potential PET-MAD-S 1.6 cooled 6 melts of about 101 atoms (starting temperature 2900 to 3300 K) at 63 to 72 K/ps, with its pressure corrected to DFT's, to 45% of their starting temperature, and then to 300 K in a few ps. VASP, in r²SCAN+rVV10 without spin, then relaxed each glass's atoms and volume at 0 K. Springs kept the hot anions from pairing. So fast a quench leaves more disorder than a real glass has, and the composition may really crystallise or unmix.", "cell": "Number 1 of 6. One cell's values scatter about the glass's.", "atoms_in_the_cell": {"Ga": 7, "In": 13, "O": 56, "Zn": 26}, "structure": {"method": "A learned potential's quench, last relaxed in r²SCAN+rVV10 by our DFT code.", "cubic_cell_side_angstrom": 10.898, "positions_angstrom": {"Ga": [[3.74, 6.11, 5.44], [1.84, 7.15, 2.77], [10.34, 6.34, 8.34], [9.78, 10.3, 5.67], [9.95, 0.29, 10.33], [1.43, 2.17, 3.1], [4.29, 2.82, 4.2]], "In": [[9.42, 6.83, 1.54], [6.6, 8.23, 6.24], [7.57, 2.48, 4.75], [3.45, 0.46, 9.43], [2.11, 1.34, 6.47], [1.36, 4.76, 0.75], [9.85, 10.51, 2.58], [7.08, 9.66, 3.39], [0.37, 3.16, 8.61], [4.69, 8.45, 9.26], [9.92, 7.28, 4.94], [7.51, 6.57, 9.49], [1.7, 8.52, 7.25]], "O": [[0.42, 10.04, 10.81], [9.54, 7.46, 9.65], [0.82, 6.45, 4.19], [8.43, 10.22, 9.68], [7.04, 4.71, 8.57], [6.76, 1.68, 8.19], [5.38, 6.55, 6.08], [9.81, 4.64, 8.96], [4.31, 3.86, 7.39], [8.89, 2.69, 6.4], [3.58, 4.48, 4.57], [6.4, 8.02, 10.51], [7.23, 4.5, 5.41], [2.33, 9.01, 2.68], [5.62, 1.92, 5.08], [4.84, 3.17, 2.44], [1.94, 1.74, 8.65], [3.33, 0.39, 0.76], [5.98, 5.75, 2.63], [2.02, 2.94, 1.55], [4.47, 2.44, 10.1], [6.8, 0.08, 1.66], [2.77, 5.95, 1.6], [10.5, 9.26, 4.21], [8.02, 3.06, 2.83], [4.46, 6.43, 9.03], [2.51, 9.89, 5.86], [5.61, 9.4, 7.6], [8.63, 8.86, 1.85], [9.93, 1.65, 9.11], [10.25, 4.65, 1.07], [1.08, 3.4, 6.62], [0.51, 7.29, 1.29], [4.0, 0.89, 7.29], [3.49, 7.03, 3.89], [2.38, 6.44, 6.66], [8.42, 10.39, 6.92], [7.82, 5.89, 0.57], [9.54, 0.99, 1.07], [5.25, 10.39, 10.03], [5.46, 9.54, 4.77], [5.49, 8.77, 2.12], [7.83, 7.95, 4.61], [7.88, 7.39, 7.63], [1.82, 4.45, 9.6], [8.52, 0.25, 4.19], [2.81, 9.35, 8.87], [0.2, 0.7, 5.84], [9.06, 5.95, 3.41], [10.11, 5.82, 6.55], [0.18, 3.28, 3.84], [10.54, 8.72, 6.79], [0.89, 0.42, 2.84], [1.07, 7.14, 8.85], [7.32, 3.17, 0.23], [2.75, 1.77, 4.4]], "Zn": [[3.28, 3.33, 8.88], [4.09, 5.25, 2.79], [7.78, 1.69, 1.4], [1.77, 10.33, 1.3], [7.19, 5.95, 4.19], [5.47, 5.36, 7.6], [9.03, 8.93, 8.19], [6.28, 3.04, 9.52], [5.01, 10.42, 1.1], [6.15, 7.11, 1.33], [6.61, 4.09, 1.83], [4.46, 10.31, 6.2], [6.64, 10.72, 8.67], [2.66, 5.98, 8.63], [7.51, 9.54, 0.35], [8.87, 4.21, 10.66], [4.15, 8.76, 3.52], [9.67, 4.15, 2.89], [8.63, 1.3, 7.72], [3.8, 2.34, 1.02], [1.06, 5.13, 5.63], [5.35, 2.29, 6.98], [8.38, 4.6, 6.98], [1.5, 9.99, 4.23], [0.45, 8.16, 10.42], [10.55, 2.55, 5.5]]}}, "density": {"method": "The volume that VASP's r²SCAN+rVV10 gave after the learned potential's quench.", "known_error": "It was 4% from the measured density (root mean square) in 45 oxide glasses and dense films.", "g_per_cm3": 5.87}, "thermal_conductivity": {"method": "Calculated by the harmonic theory of Allen and Feldman, in r²SCAN+rVV10 without spin, by our plane-wave PAW DFT code. That relaxed the cell's atoms again at its volume, to 0.003 eV/Å, and found its force constants by perturbation theory, at 500 eV and Γ. They were interpolated to 4×4×4 wavevectors, with the long-ranged forces of the Born charges. A mode's diffusivity sums its couplings to the others by the heat flux, and we gave that sum's delta function a Gaussian's standard deviation of 0.94 meV, which is four spacings of the lower half of the modes. The modes have Bose–Einstein statistics, and the structure is frozen at every temperature. Anharmonicity, the long free paths of sound waves, any electrons' heat and a film's interfaces are left out.", "known_error": "It usually reads low, and it failed its check on films. For about 55 bulk oxide glasses at room temperature, it gave a median 0.8 of the measured value, and 0.65 to 1.1 for eight in ten. About a quarter of those were measured as diffusivities, which we multiplied by our own heat capacities. For 19 oxide and nitride films the median was 0.8 too, but that range was 0.5 to 1.6, and it predicted the changes between one laboratory's films no better than assuming none. In–Zn and In–Ga–Zn oxides read 0.45 to 0.75, and no oxide of Hf or Zr could be checked. Other temperatures are nearly unchecked, and the cold values can be much lower still, as Si₃N₄'s was at 100 K.", "at_300_k_w_per_m_k": 0.746, "along_x_y_and_z_at_300_k_w_per_m_k": [0.775, 0.719, 0.745], "by_temperature_w_per_m_k": {"100 K": 0.449, "150 K": 0.571, "200 K": 0.653, "250 K": 0.709, "300 K": 0.746, "400 K": 0.792, "500 K": 0.816, "600 K": 0.831}}, "dielectric_response": {"method": "Perturbation theory in r²SCAN+rVV10 by our DFT code, on a shifted 2×2×2 mesh, with the ions' part from the harmonic modes at Γ. One soft mode can dominate that part in a cell.", "known_error": "These weren't themselves checked against measurements. In 356 oxide cells both constants were a median 2% above those of a method in VASP, whose static constant erred by about 25% against measured oxides. That one was 1.6 to 1.8 times too high for five of nine films with much La or Zr, and only 0.4 to 0.6 of the four highest measured constants, those of Nb₂O₅, SrTa₂O₆, LaLuO₃ and a bismuth borate.", "electronic_dielectric_constant": 4.22, "static_dielectric_constant": 13.3, "mean_born_charges_e": {"Ga": 2.88, "In": 3.14, "O": -2.07, "Zn": 2.1}}, "run_times": ["r²SCAN+rVV10 relaxation, perturbation theory with a field and Allen–Feldman sums in our DFT code (102 atoms): 758 s on 16 vCPUs (AMD EPYC)."]}